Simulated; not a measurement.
{"material": "amorphous Sb₄₉Se₅₁", "family": "infrared chalcogenide glasses", "design": {"base": "Se", "second": "Sb", "second_percent": 49, "third": null, "third_percent": 0, "fourth": null, "fourth_percent": 0}, "nominal_atomic_percent": {"Sb": 49.0, "Se": 51.0}, "method": "One cell of this glass, which learned potentials quenched from the melt and DFT then relaxed. One cell's values scatter about the glass's. The melts were cooled under a load, which was chosen to bring six trial glasses near their measured densities. So fast a quench leaves more disorder than a real glass has, and the composition may really crystallise or unmix. VASP then calculated the cells in r²SCAN+rVV10 at one k-point, without spin. A cell counts as relaxed if no force is over 0.15 eV/Å. A learned potential proposes how the ions follow a strain or a field, and directions in which it slides are pinned. That can leave one cell's modulus a fifth too high. The moduli are Voigt's averages, an upper bound. Neighbours are counted within 0.4 Å of the sum of their covalent radii but not across four-membered rings, and their means are over the atoms. The mean bond length averages each kind of bond's median. The formation energy is from the elements' crystals and molecules, whose runs had their own cutoff and k-meshes, with no correction. The electrons' responses are plain r²SCAN's. The spectrum is of independent electrons on a finer mesh, with the empty bands raised by HSE06's shift. Tauc's line is fitted where α is 100,000 to 400,000 per cm. The index is at 1550 nm, from that spectrum alone. The index leaves out the defects' absorption, below the Tauc gap or under 0.25 eV in r²SCAN. A nearly gapless cell's index can be a fifth from the others'.", "check_against_measurements": {"summary": "Against measurements on chalcogenide films and glasses, this method's mean error, and its root-mean-square error in a change, were: density 3% low and 4% (32 cases, and 1 with no value); Young's modulus 14% low and 20% (32 cases); index 7% high and 11% (18 cases); dielectric constant κ 4% high and 24% (8 cases, and 2 with no value); Tauc gap 22% low and 29% (27 cases). Over amorphous materials of all sorts, they were 1% high and 2% for 50 bond lengths, and 1% high and 13% for 53 coordination numbers. Between like materials the Tauc gap did no better than predicting no change. There were too few cases to judge dielectric constant κ. No formation energy or thermal conductivity was compared.", "properties": {"density": {"bar": "met", "least_change_taken_as_resolved": "10%"}, "Young's modulus": {"bar": "missed, with an error in a change of 20%, against a bar of 13% and 44% for predicting no change", "least_change_taken_as_resolved": "22%"}, "refractive index": {"bar": "missed, with an error in a change of 11%, against a bar of 3.5% and 22% for predicting no change", "least_change_taken_as_resolved": "13%"}, "mean bond length": {"bar": "missed, with an error in a change of 2.7% among films, against a bar of 2% and 22% for predicting no change", "least_change_taken_as_resolved": "4%"}, "mean coordination number": {"bar": "missed, with an error in a change of 13% (15% among films), against a bar of 10% and 69% for predicting no change", "least_change_taken_as_resolved": "17%"}}, "failed": {"Tauc gap, between like materials": "an error in a change of 29%, against a bar of 9% and 24% for predicting no change"}}, "atoms_in_the_cell": {"Sb": 50, "Se": 52}, "density_g_per_cm3": 5.415, "youngs_modulus_gpa": 19.582, "mean_coordination": 2.588, "mean_bond_length_angstrom": 2.703, "formation_energy_ev_per_atom": -0.132, "refractive_index": 3.899, "tauc_gap_ev": 0.89, "bulk_modulus_gpa": 17.235, "shear_modulus_gpa": 7.47, "hse06_gap_between_levels_at_gamma_ev": 0.954, "failures": ["It gave no response to a field. The electrons didn't reach self-consistency."], "structure_from_the_learned_potential": {"cubic_cell_side_angstrom": 14.474, "positions_angstrom": {"Sb": [[11.213, 13.868, 4.82], [11.966, 2.335, 8.086], [10.509, 12.638, 13.398], [12.588, 9.348, 9.275], [8.642, 2.668, 10.135], [6.204, 6.511, 8.571], [4.749, 14.133, 6.286], [10.547, 8.692, 5.916], [1.202, 8.63, 1.803], [12.883, 9.761, 1.871], [4.989, 6.276, 1.281], [10.99, 8.872, 13.019], [1.051, 6.852, 4.14], [1.68, 9.242, 5.803], [0.517, 12.603, 4.698], [8.532, 13.159, 3.199], [9.668, 2.507, 12.846], [4.123, 5.092, 12.662], [12.377, 1.678, 0.367], [12.22, 14.391, 11.739], [4.714, 8.913, 11.739], [6.988, 10.216, 7.887], [1.774, 11.038, 10.327], [7.907, 6.139, 1.458], [3.731, 2.384, 3.73], [0.775, 12.946, 0.551], [5.843, 3.838, 5.136], [1.15, 7.302, 11.875], [6.267, 1.958, 7.284], [5.266, 9.238, 3.388], [11.063, 3.982, 1.581], [7.062, 1.75, 1.71], [3.691, 12.756, 12.609], [13.582, 2.695, 10.422], [0.896, 5.716, 7.53], [13.681, 0.552, 5.728], [7.295, 12.491, 10.823], [10.507, 4.67, 9.176], [11.969, 4.91, 5.581], [13.966, 1.506, 2.935], [13.71, 5.169, 1.346], [3.573, 2.688, 8.229], [8.975, 6.431, 11.71], [2.345, 1.912, 14.161], [12.918, 10.928, 13.643], [8.393, 4.994, 7.224], [8.961, 13.179, 7.556], [14.133, 13.6, 8.473], [8.027, 10.199, 0.984], [5.757, 1.433, 11.785]], "Se": [[13.368, 12.257, 10.673], [2.054, 9.527, 12.827], [4.072, 10.136, 9.551], [7.439, 7.334, 13.635], [5.992, 11.266, 12.772], [3.36, 4.971, 6.965], [9.288, 0.843, 6.206], [7.501, 3.321, 14.096], [4.605, 3.341, 1.393], [12.369, 7.51, 7.39], [0.712, 8.899, 9.175], [9.395, 9.155, 8.166], [0.398, 4.912, 9.958], [13.875, 10.442, 5.721], [5.923, 8.32, 6.554], [10.779, 4.859, 12.97], [1.887, 12.447, 7.986], [7.071, 4.751, 10.892], [7.044, 8.325, 10.297], [2.041, 5.891, 13.997], [0.722, 3.77, 3.001], [4.994, 9.006, 0.843], [11.169, 12.074, 6.714], [7.898, 3.313, 3.623], [11.824, 7.553, 0.63], [11.451, 2.9, 4.005], [0.946, 1.046, 9.656], [3.074, 2.902, 11.734], [14.227, 3.684, 6.457], [10.054, 11.25, 2.377], [14.169, 3.285, 13.826], [3.43, 6.584, 10.58], [4.377, 6.781, 3.773], [7.96, 8.414, 2.946], [10.646, 0.454, 9.685], [9.695, 11.288, 11.323], [2.44, 10.287, 3.447], [12.857, 6.716, 3.862], [1.107, 14.406, 12.845], [2.574, 1.201, 6.327], [7.33, 11.912, 5.862], [7.896, 14.343, 12.504], [13.132, 12.601, 2.901], [3.113, 11.89, 0.602], [9.303, 6.418, 5.268], [4.809, 14.162, 10.16], [5.094, 0.098, 3.748], [12.295, 7.573, 11.149], [6.472, 12.031, 1.948], [1.738, 0.277, 2.225], [4.695, 0.31, 13.967], [9.456, 0.507, 1.535]]}}, "structure_relaxed_by_dft": {"cubic_cell_side_angstrom": 14.622, "positions_angstrom": {"Sb": [[11.347, 14.083, 4.822], [11.951, 2.381, 8.277], [10.661, 12.758, 13.428], [12.802, 9.328, 9.415], [8.662, 2.839, 10.342], [6.331, 6.712, 8.596], [4.807, 14.17, 6.409], [10.722, 8.747, 5.971], [1.019, 8.635, 1.724], [12.874, 9.829, 1.879], [4.875, 6.259, 1.428], [11.072, 8.92, 13.102], [0.948, 6.897, 4.11], [1.594, 9.32, 5.674], [0.542, 12.737, 4.745], [8.593, 13.389, 3.229], [9.772, 2.669, 13.035], [4.1, 5.157, 12.864], [12.337, 1.659, 0.48], [12.406, 14.536, 11.813], [4.771, 9.054, 11.874], [7.186, 10.385, 7.916], [1.801, 11.154, 10.442], [7.831, 6.254, 1.393], [3.799, 2.247, 3.852], [0.917, 12.922, 0.629], [5.944, 3.723, 5.197], [1.195, 7.407, 11.942], [6.359, 1.859, 7.362], [5.247, 9.332, 3.319], [11.205, 4.047, 1.728], [7.138, 1.687, 1.72], [3.743, 12.853, 12.799], [13.788, 2.881, 10.484], [1.103, 5.808, 7.488], [13.873, 0.588, 5.705], [7.289, 12.597, 10.948], [10.584, 4.78, 9.368], [12.224, 4.944, 5.721], [14.113, 1.488, 2.906], [13.874, 5.099, 1.149], [3.693, 2.629, 8.371], [8.901, 6.613, 11.87], [2.378, 1.882, 14.313], [13.001, 10.966, 13.776], [8.51, 5.125, 7.347], [9.083, 13.391, 7.599], [14.458, 13.915, 8.54], [8.508, 10.357, 1.091], [5.833, 1.429, 11.921]], "Se": [[13.32, 12.509, 10.465], [2.161, 9.642, 12.928], [4.142, 10.318, 9.684], [7.34, 7.516, 13.769], [6.029, 11.404, 12.962], [3.543, 4.932, 7.108], [9.441, 0.916, 6.257], [7.514, 3.249, 14.241], [4.631, 3.162, 1.492], [12.619, 7.618, 7.434], [0.797, 8.963, 9.293], [9.576, 9.273, 8.212], [0.389, 5.085, 9.904], [13.986, 10.624, 5.817], [6.101, 8.494, 6.583], [10.704, 5.06, 13.266], [1.936, 12.54, 8.099], [7.063, 4.874, 11.049], [7.134, 8.5, 10.366], [1.976, 5.932, 14.113], [0.77, 3.742, 2.772], [4.702, 8.864, 0.865], [11.286, 12.306, 6.739], [7.963, 3.331, 3.584], [11.762, 7.681, 0.677], [11.65, 2.943, 4.098], [1.017, 1.146, 9.937], [3.089, 2.953, 11.901], [14.551, 3.819, 6.382], [10.215, 11.391, 2.747], [14.098, 3.222, 13.903], [3.494, 6.67, 10.749], [4.54, 6.864, 3.958], [7.934, 8.485, 2.9], [10.713, 0.592, 9.87], [9.753, 11.416, 11.406], [2.255, 10.355, 3.321], [12.957, 6.739, 3.917], [1.076, 14.431, 13.093], [2.635, 1.091, 6.539], [7.46, 12.091, 5.895], [7.964, 14.503, 12.547], [13.305, 12.81, 2.937], [3.357, 12.018, 0.666], [9.471, 6.471, 5.358], [4.89, 14.282, 10.307], [5.062, 14.542, 3.839], [12.418, 7.555, 11.276], [6.723, 12.085, 1.801], [1.74, 0.232, 2.224], [4.703, 0.346, 14.108], [9.573, 0.441, 1.437]]}}, "run_times": ["melt and quench on a learned NEP in LAMMPS, and an anneal on PET-MAD-S 1.6, 6 runs (98 to 102 atoms): 816 to 1,437 s each on 4 vCPUs (AMD EPYC, Intel Xeon).", "r²SCAN+rVV10 relaxation in VASP, 5 runs (98 to 102 atoms): 618 to 939 s each on 16 vCPUs (AMD EPYC, Intel Xeon).", "r²SCAN response to a field in VASP, with no result: 8,096 s on 16 vCPUs (AMD EPYC).", "r²SCAN+rVV10 elastic constants in VASP, 5 runs (98 to 102 atoms): 664 to 1,515 s each on 16 vCPUs (AMD EPYC, Intel Xeon).", "HSE06 levels in VASP, 3 runs (98 to 102 atoms): 207 to 271 s each on 16 vCPUs (AMD EPYC, Intel Xeon).", "r²SCAN optical spectrum in VASP, 3 runs (98 to 102 atoms): 492 to 511 s each on 16 vCPUs (AMD EPYC, Intel Xeon).", "r²SCAN response to a field in VASP, 2 runs (98 to 102 atoms): 1,312 to 2,445 s each on 16 vCPUs (AMD EPYC, Intel Xeon).", "r²SCAN+rVV10 force constants in VASP, 2 runs (98 to 102 atoms): 411 to 1,141 s each on 16 vCPUs (AMD EPYC, Intel Xeon)."]}